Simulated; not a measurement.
{"formula": "Ag2GeSe2S", "space_group": "Cmc2_1", "property": "surface energy and band edges", "of": {"face": "(1 0 0)", "termination": "Se, with Ag at 0.31 Å beneath it as cut"}, "method": {"name": "r²SCAN+rVV10 on a slab, with HSE06 for the band edges that are marked so", "program": "dft", "known_error": "In our tests on ten faces, ionisation energies were on average 0.4 eV off in HSE06 and 0.8 in r²SCAN, and up to 1.1 and 1.7 too low (MgO), and seven faces' affinities 0.3 and 0.4 eV off on average, and up to 0.9 and 1.2; the surface energy is untested."}, "notes": ["The cut breaks 8.4 Ag–Se (2.75 Å) bonds per nm², for the two new faces together.", "The slab is bare and stoichiometric. A learned potential (PET-OMat) chose its cut and starting positions, from which r²SCAN+rVV10 relaxed it, with its middle held. A reconstruction may have been missed.", "The remaining notes are on the crystal's structure and ground state.", "r²SCAN+rVV10 puts Cu's and Ag's filled d levels too high, so such a compound's gap is typically 0.6 to 1.1 eV too narrow, and can close."], "structure": {"cell": {"a": 12.096, "b": 7.22, "c": 6.564}, "sites": [["Ag", "8b", 0.1376, 0.1498, 0], ["Ge", "4a", 0, 0.3439, 0.475], ["Se", "8b", 0.1633, 0.1955, 0.3924], ["S", "4a", 0, 0.3657, 0.8344]], "relaxed_in": "r²SCAN+rVV10", "starting_structure": "a calculated one from the Alexandria database", "slab": {"atoms": 36, "thickness_A": 18.1, "surface_cell": {"a": 6.56, "b": 7.22, "gamma": 90.0}}}, "values": {"surface_energy_J_per_m2": 0.25, "ionisation_energy_eV": 5.45, "electron_affinity_eV": 4.98, "ionisation_energy_hse06_eV": 5.8, "electron_affinity_hse06_eV": 4.73, "gap_at_face_eV": 0.47, "tensile_surface_stress_averaged_over_directions_N_per_m": 0.4, "outer_atoms_move_out_from_slab_middle_A": {"Se": 0.07}}, "ground_state": {"method": "r²SCAN+rVV10", "program": "dft", "energy_above_hull_meV_per_atom": 31, "magnetic_order": "none"}, "run_times": {"this_property": ["The learned potential PET-OMat, first guess at the structure, which DFT may not use (12 atoms): 10 s on 4 vCPUs (AMD EPYC).", "The learned potential PET-OMat, screening and relaxations of candidate slabs, 3 runs (at most 128 atoms): from 82 s (1 face) to 4.6 min (12 faces) on 16 vCPUs, summing to 7.7 min.", "r²SCAN+rVV10 relaxation in a fixed cell, 4 runs (16 k-points, cell with vacuum): from 47 s (24 atoms, 5 steps) to 89 s (36 atoms, 6 steps) on 16 vCPUs (AMD EPYC), summing to 4.5 min.", "r²SCAN+rVV10 relaxation in a fixed cell (36 atoms, 8 k-points, cell with vacuum, 8 steps): 2.4 min on 4 vCPUs (Intel Xeon 6975P-C).", "r²SCAN+rVV10 single point, 7 runs: from 25 s (24 atoms, 9 k-points, cell with vacuum) to 2.3 min (36 atoms, 15 k-points, cell with vacuum) on 4 vCPUs, summing to 7.2 min.", "r²SCAN+rVV10 single point, 3 runs (20 k-points, cell with vacuum): from 21 s (24 atoms) to 63 s (36 atoms) on 16 vCPUs (AMD EPYC), summing to 2.1 min.", "r²SCAN+rVV10 single point with band energies, 2 runs (36 atoms, 20 k-points, bands at 16 k-points, cell with vacuum): 62 to 66 s each on 16 vCPUs (AMD EPYC).", "r²SCAN+rVV10 single point with band energies (12 atoms, 64 k-points, bands at 1 k-point): 20 s on 4 vCPUs (AMD EPYC).", "HSE06 single point with band energies (12 atoms, 64 k-points, bands at 1 k-point): 80 s on 16 vCPUs (AMD EPYC).", "HSE06 single point, 2 runs (24 atoms, 9 k-points, cell with vacuum): 6.2 to 13 min each on 16 vCPUs (AMD EPYC).", "Together these used 10 vCPU-hours.", "These runs were for 3 cuts of its faces together."]}}